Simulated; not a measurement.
{"formula": "C10H12O4N2", "space_group": "P-1", "property": "electric field gradients and quadrupole couplings", "method": {"name": "r²SCAN+rVV10", "program": "dft", "known_error": "In our tests on 74 crystals, 83 quadrupole couplings of various elements lay typically 10% from the measured ones, and within 25% four times in five, though small ones can be far off."}, "notes": ["The gradients are for atoms at rest. Vzz is the tensor's principal value of largest size. A coupling is the size of eQVzz/h, for the isotope's tabulated quadrupole moment Q (Stone, IAEA, INDC(NDS)-0833, 2021). A site's number counts its element's sites in the structure's order.", "Our tests had no ²H, and no ¹⁴N in a molecule. Where water or a CH₃, NH₃ or NH₄ group turns, a measured coupling is an average, and can be far smaller.", "The remaining notes are on the crystal's structure and ground state.", "In a crystal of molecules, the gap in r²SCAN+rVV10 was typically 35 to 45% narrower than by G₀W₀ in our tests."], "caution": "Some of these results are doubtful; see the notes after them.", "structure": {"cell": {"a": 4.862, "b": 6.234, "c": 7.993, "alpha": 82.6, "beta": 80.4, "gamma": 89.22}, "sites": [["C", "2i", 0.0203, 0.1946, 0.1224], ["C", "2i", 0.0732, 0.2978, 0.5784], ["C", "2i", 0.16, 0.5936, 0.3489], ["C", "2i", 0.1617, 0.0838, 0.66], ["C", "2i", 0.2327, 0.3936, 0.4267], ["H", "2i", 0.2292, -0.0246, 0.5638], ["H", "2i", 0.2367, 0.4287, 0.9586], ["H", "2i", 0.2844, 0.6655, 0.2303], ["H", "2i", 0.334, 0.1024, 0.7293], ["H", "2i", 0.4155, 0.3122, 0.3678], ["H", "2i", 0.4384, 0.2297, 0.0514], ["O", "2i", 0.0724, 0.013, 0.2218], ["O", "2i", 0.215, 0.7283, 0.8743], ["N", "2i", 0.2509, 0.2757, 0.0192]], "relaxed_in": "r²SCAN+rVV10", "starting_structure": "a measured one from the Crystallography Open Database"}, "values": {"sites": {"C1": {"Vzz_1e21_V_per_m2": -2.54, "asymmetry": 0.97}, "C2": {"Vzz_1e21_V_per_m2": 2.51, "asymmetry": 0.56}, "C3": {"Vzz_1e21_V_per_m2": 2.77, "asymmetry": 0.09}, "C4": {"Vzz_1e21_V_per_m2": 4.73, "asymmetry": 0.17}, "C5": {"Vzz_1e21_V_per_m2": 2.81, "asymmetry": 0.06}, "H1": {"Vzz_1e21_V_per_m2": 2.63, "asymmetry": 0.08, "isotope": "2H", "quadrupole_coupling_size_MHz": 0.182, "highest_NQR_line_MHz": 0.14}, "H2": {"Vzz_1e21_V_per_m2": 3.12, "asymmetry": 0.2, "isotope": "2H", "quadrupole_coupling_size_MHz": 0.216, "highest_NQR_line_MHz": 0.172}, "H3": {"Vzz_1e21_V_per_m2": 2.92, "asymmetry": 0.06, "isotope": "2H", "quadrupole_coupling_size_MHz": 0.201, "highest_NQR_line_MHz": 0.154}, "H4": {"Vzz_1e21_V_per_m2": 2.65, "asymmetry": 0.08, "isotope": "2H", "quadrupole_coupling_size_MHz": 0.183, "highest_NQR_line_MHz": 0.141}, "H5": {"Vzz_1e21_V_per_m2": 2.79, "asymmetry": 0.07, "isotope": "2H", "quadrupole_coupling_size_MHz": 0.193, "highest_NQR_line_MHz": 0.148}, "H6": {"Vzz_1e21_V_per_m2": 3.31, "asymmetry": 0.17, "isotope": "2H", "quadrupole_coupling_size_MHz": 0.229, "highest_NQR_line_MHz": 0.182}, "O1": {"Vzz_1e21_V_per_m2": 16.4, "asymmetry": 0.55, "isotope": "17O", "quadrupole_coupling_size_MHz": 10.1, "highest_NQR_line_MHz": 2.89}, "O2": {"Vzz_1e21_V_per_m2": -12.4, "asymmetry": 0.7, "isotope": "17O", "quadrupole_coupling_size_MHz": 7.69, "highest_NQR_line_MHz": 2.14}, "N": {"Vzz_1e21_V_per_m2": -7.41, "asymmetry": 0.38, "Vzz_axis": "at 79° to the line to its nearest atom, an H", "isotope": "14N", "quadrupole_coupling_size_MHz": 3.66, "highest_NQR_line_MHz": 3.09}}}, "ground_state": {"method": "r²SCAN+rVV10", "program": "dft", "energy_above_hull_meV_per_atom": 154, "magnetic_order": "none"}, "notes_on_the_results": {"notes": ["By Löwdin's projections, N's p orbital along the axis of Vzz holds 1.67 electrons, and the two across it 1.29 each on average. These counts move charge from anions to cations, so they compare only between sites with like neighbours, and to about 0.03 electron. In our tests such counts followed large changes of a gradient, but not always those of about 10%.", "Where the asymmetry is near 1, Vzz's sign and axis say little.", "The remaining notes are on the crystal's structure and ground state.", "Its volume ends 8% smaller than in the measured structure from which it began. The calculation leaves out thermal and zero-point expansion."]}, "run_times": {"this_property": ["r²SCAN+rVV10 single point with electric field gradients (28 atoms, 168 k-points): 10 s on 16 vCPUs (AMD EPYC).", "r²SCAN+rVV10 single point (28 atoms, 168 k-points): 15 s on 16 vCPUs (AMD EPYC).", "Together these used 6.7 vCPU-minutes."]}}